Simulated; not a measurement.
{"material": "amorphous Ta₂O₅", "defect": "B in place of Ta", "method": "These results are calculated by density functional theory, in the hybrid HSE06 unless a key names another functional. The film is modelled by 6 periodic cells, with no surface, which were chosen from 8 for a low energy and a wide gap. First the learned potential PET-MAD-S 1.6 quenched them from the melt at about 70 K/ps, with springs to keep hot anions from pairing. r²SCAN then aged each by keeping whichever of over 100 local disturbances lowered it, and r²SCAN+rVV10 relaxed it to zero stress. Plain r²SCAN then relaxed its atoms once more. Each site is a random Ta atom of a cell. The film only relaxes about the defect, and isn't melted or annealed with it, so an impurity that was there during growth may be bonded otherwise. Our plane-wave PAW DFT code relaxed each charge at fixed volume and spin, first in r²SCAN (500 eV) from distorted starts and from the neighbouring charges' structures, and then in HSE06 (450 eV) from the best of those, at Γ. Spin–orbit coupling and zero-point motion are left out. Charged cells have Kumagai and Oba's correction, and vertical levels that of Gake et al., both in our own code, with the film's dielectric constants from perturbation theory in r²SCAN, at Γ in one to three of its cells.", "known_error": "In our tests, mostly on vacancies, H and main-group guests in oxides and nitrides, a site's thermodynamic level in HSE06 moved by 0.05 eV in VASP at the same structures (root mean square), by 0.2 in a cell four times as large, and by 0.2 with 60% more starts, which moved a mean of six sites by 0.1. Most hardly moved, and a few by 1 eV or more. Those starts moved HSE06's vertical levels by 0.4 eV, and formation energies in both HSE06 and r²SCAN by 0.2, apart from two sites in Si₃N₄. Where we compared them, HSE06's gaps of such cells lay from about 1.5 eV under measured ones (SiO₂ and AlN) to about 1 over (Nb₂O₅), so whether a level near an edge is in a real film's gap isn't settled.", "check_against_measurements": "In HSE06, eleven vertical levels in amorphous oxides were 0.9 eV from measured absorption, photoemission and detrapping energies (root mean square), which misses our bar of 0.6, though an absorption also has the attraction that these leave out. The error in a change was 1.2 eV, against 2.1 for predicting none. HSE06's thermodynamic levels in two silicate glasses failed against redox potentials in melts: under 80% of pairs were in order, and changes were worse than predicting none. A melt compensates each charge and these cells don't, and the errors follow the defect's charge, by about 1 eV for each unit.", "definitions": "A level is the Fermi level at which two relaxed charges are equal in energy, whatever barrier lies between them. A vertical level keeps the atoms of its first charge, and has no attraction between electron and hole. Each method's edges are its own highest filled and lowest empty levels of the same cell with nothing added. They can be tail states, and they and the film's own traps can lie on the miscoordinated atoms that a fast quench leaves. U is the level at which a charge gains an electron less that at which it loses one. It is given only at sites where every carrier is on or beside the defect, and the spin on the B changes in both steps with no bond between anions made or broken, so its mean needn't be the difference of the mean levels. A carrier counts as spread if under about half of it lies in a sphere of 15 atoms' volume. So small a cell can't hold a shallow, hydrogen-like state. A state with no unpaired electron is spin-restricted. Each method has its own state of each charge, which is the lowest that it found, except that one with a spread carrier has to be 0.7 eV lower to count, and one with a carrier trapped elsewhere 0.5 eV. Charges that weren't tried can be lower, as the film itself can trap further carriers. A bond is any contact within 0.45 Å of the covalent radii's sum that no third atom bridges at over 80°. Formation energies have the Fermi level at the method's own valence edge, and exchange atoms with α-rhombohedral B and bcc Ta. They leave out what the glass itself gained, where undoing the defect shows a gain. If the B held all the change, its formal valence would be the charge plus 5. An atom's spin or share is that in its Voronoi cell.", "charges_tried": ["0", "−1", "−2"], "site": "5 of 6", "place_angstrom": [0.14, 7.77, 8.89], "bonds_of_the_Ta_that_was_there_in_r2scan": "O at 1.81, O at 1.88, O at 1.91, O at 2.01, O at 2.08, O at 2.75 Å", "the_host_cells_atoms_by_number_of_bonds_in_r2scan": {"O": {"2": 46, "3": 28, "4": 1}, "Ta": {"5": 4, "6": 22, "7": 4}}, "structure_before_relaxing_made_from_the_r2scan_host": {"lattice_angstrom": [[11.188, -0.169, 0.145], [-0.169, 11.082, -0.002], [0.145, -0.003, 11.201]], "positions_angstrom": {"O1": [6.1, 0.51, 3.44], "O2": [3.11, 2.19, 7.35], "O3": [4.38, 4.87, 0.02], "O4": [6.13, 5.09, 5.58], "O5": [0.82, 10.47, 2.0], "O6": [4.6, 9.61, 4.82], "O7": [9.09, 10.78, 1.97], "O8": [0.57, 0.98, 8.39], "O9": [0.73, 4.13, 7.54], "O10": [9.71, 7.68, 3.4], "O11": [3.5, 2.63, 1.59], "O12": [9.59, 8.35, 9.29], "O13": [4.01, 9.97, 1.25], "O14": [8.76, 10.92, 9.41], "O15": [4.6, 9.09, 10.07], "O16": [3.33, 5.51, 2.93], "O17": [3.1, 0.1, 9.02], "O18": [5.71, 1.5, 1.23], "O19": [4.59, 2.23, 10.13], "O20": [6.05, 4.83, 8.09], "O21": [6.39, 0.8, 9.21], "O22": [9.71, 0.14, 6.88], "O23": [9.81, 6.3, 5.38], "O24": [10.11, 3.0, 6.06], "O25": [3.86, 6.84, 5.2], "O26": [0.37, 4.98, 4.87], "O27": [10.15, 3.55, 3.37], "O28": [6.95, 10.17, 12.5], "O29": [2.79, 3.98, 9.33], "O30": [-0.03, 6.55, 7.56], "O31": [8.14, 2.35, 8.05], "O32": [9.14, 8.61, 0.85], "O33": [0.93, 9.66, 8.52], "O34": [7.57, 3.11, 5.21], "O35": [7.09, 9.66, 7.77], "O36": [0.01, 6.6, 10.35], "O37": [0.49, 1.55, 3.14], "O38": [0.89, 6.17, 2.88], "O39": [8.79, 1.08, 3.94], "O40": [1.52, 7.44, 5.15], "O41": [5.89, 5.18, 2.36], "O42": [2.36, 9.25, 3.44], "O43": [8.45, 7.59, 7.0], "O44": [1.82, 1.86, 10.88], "O45": [2.09, 7.64, 9.39], "O46": [1.74, 10.23, 5.74], "O47": [2.69, 7.3, 1.06], "O48": [7.92, 6.28, 9.79], "O49": [4.79, 10.83, 7.16], "O50": [7.19, 0.45, 6.14], "O51": [6.9, 3.79, 10.48], "O52": [0.43, 8.21, 1.3], "O53": [1.65, 4.66, 0.56], "O54": [2.71, 4.32, 5.5], "O55": [5.72, 6.98, 11.16], "O56": [10.16, 5.57, 1.59], "O57": [7.99, 1.14, 0.3], "O58": [3.09, 0.8, 3.71], "O59": [7.5, 2.82, 2.52], "O60": [0.53, 1.07, 5.44], "O61": [8.24, 5.35, 3.58], "O62": [7.25, 9.03, 10.39], "O63": [5.06, 3.07, 3.88], "O64": [3.33, 8.65, 7.23], "O65": [7.87, 9.23, 5.02], "O66": [10.68, -0.37, -0.19], "O67": [5.18, 7.85, 2.11], "O68": [5.91, 7.12, 8.54], "O69": [3.61, 5.64, 7.52], "O70": [5.64, 2.48, 7.24], "O71": [10.62, 9.77, 4.23], "O72": [2.04, 9.85, 10.88], "O73": [10.64, 8.9, 6.71], "O74": [8.71, 4.79, 7.34], "O75": [5.92, 7.94, 6.22], "Ta76": [8.67, 10.23, 11.2], "Ta77": [4.54, 1.67, 2.87], "Ta78": [6.48, 2.0, 10.72], "Ta79": [6.83, 4.14, 3.71], "Ta80": [2.9, 3.38, -0.1], "Ta81": [3.0, 8.69, 5.35], "Ta82": [2.57, 3.99, 7.44], "Ta83": [1.21, 0.3, 10.06], "Ta84": [7.77, 7.99, 8.67], "Ta85": [10.18, 5.46, 3.55], "Ta86": [0.65, 6.26, 0.85], "Ta87": [8.11, 0.46, 7.83], "Ta88": [3.06, 9.19, 9.05], "Ta89": [5.53, 8.94, 0.55], "Ta90": [11.35, 10.69, 7.07], "Ta91": [5.21, 6.3, 6.72], "Ta92": [6.24, 5.57, 9.9], "Ta93": [4.51, 6.12, 1.58], "Ta94": [7.18, 3.6, 6.96], "Ta95": [10.26, 9.18, 2.29], "Ta96": [4.57, 1.22, 8.19], "Ta97": [10.3, 2.02, 4.45], "Ta98": [7.61, 0.88, 2.38], "Ta99": [10.47, 4.8, 6.7], "Ta100": [9.44, 8.26, 5.37], "Ta101": [1.36, 0.01, 3.9], "Ta102": [2.2, 5.79, 4.43], "Ta103": [6.16, 9.85, 5.91], "Ta104": [2.3, 9.15, 1.49], "B105": [0.14, 7.77, 8.89]}}, "gap_in_hse06_ev": 4.89, "gap_in_r2scan_ev": 3.77, "levels": [{"charges": "0/−1", "above_valence_edge_in_hse06_ev": 2.33, "below_conduction_edge_in_hse06_ev": 2.56, "above_valence_edge_in_r2scan_ev": 1.34, "notes_on_hse06": ["Here a carrier lies mainly on the film's atoms beyond the defect's first neighbours at charge 0 and −1, in a trap that the film has anyway or that the defect made."]}, {"charges": "−1/−2", "above_valence_edge_in_hse06_ev": 1.37, "below_conduction_edge_in_hse06_ev": 3.52, "above_valence_edge_in_r2scan_ev": 0.68, "notes_on_hse06": ["Here a carrier lies mainly on the film's atoms beyond the defect's first neighbours at charge −1, in a trap that the film has anyway or that the defect made."]}, {"charges": "0/−2", "above_valence_edge_in_hse06_ev": 1.85, "below_conduction_edge_in_hse06_ev": 3.04, "above_valence_edge_in_r2scan_ev": 1.01, "notes_on_hse06": ["Here a carrier lies mainly on the film's atoms beyond the defect's first neighbours at charge 0, in a trap that the film has anyway or that the defect made."]}], "states_in_hse06": [{"charge": "0", "unpaired_electrons": 0, "carriers": "some trapped elsewhere in the film", "lowest_of_the_charges_tried_at_fermi_levels": "below 1.85 eV", "formation_energy_in_r2scan_ev": 5.47, "bonds_of_the_added_B": "O at 1.36, O at 1.37, O at 1.37 Å", "new_bonds_between_anions": ["O12–O14 at 1.43 Å"], "trapped_pairs": [{"what": "two holes, in a new bond", "mainly_on": [{"atom": "O12", "from_the_added_atom_angstrom": 3.9, "bonds": "O at 1.43, Ta at 2.19, Ta at 2.20 Å"}, {"atom": "O14", "from_the_added_atom_angstrom": 5.2, "bonds": "O at 1.43, Ta at 2.00, Ta at 2.07 Å"}]}], "other_minima": [{"uncorrected_energy_over_this_in_hse06_ev": 1.27, "unpaired_electrons": 2}, {"uncorrected_energy_over_this_in_hse06_ev": 1.77, "unpaired_electrons": 2}], "unpaired_electrons_tried_in_either_method": [0, 2], "starts": {"HSE06": 5, "r²SCAN": 18}, "largest_force_ev_per_angstrom": 0.023, "relaxed_positions_of_atoms_that_moved_over_0.15_angstrom": {"O8": [0.47, 1.1, 8.43], "O12": [9.18, 9.35, 9.28], "O14": [8.69, 10.69, 9.34], "O15": [4.34, 8.86, 10.14], "O17": [3.29, 0.01, 9.08], "O26": [0.38, 5.09, 4.99], "O30": [0.0, 6.4, 7.92], "O33": [1.03, 9.9, 8.5], "O35": [6.93, 9.74, 7.72], "O36": [0.29, 6.34, 10.29], "O43": [8.51, 7.71, 7.14], "O45": [1.87, 7.45, 9.05], "O48": [7.9, 6.46, 9.76], "O49": [4.82, 10.96, 6.94], "O62": [7.03, 9.06, 10.39], "O66": [10.55, -0.26, -0.19], "O72": [1.88, 9.74, 10.85], "Ta76": [8.57, 10.11, 11.26], "Ta84": [7.52, 8.07, 8.63], "Ta87": [8.0, 0.52, 7.69], "Ta88": [2.83, 9.08, 9.05], "Ta99": [10.49, 4.9, 6.84], "B105": [0.7, 6.73, 9.05]}}, {"charge": "−1", "unpaired_electrons": 1, "carriers": "some trapped elsewhere in the film", "formation_energy_in_r2scan_ev": 6.8, "correction_included_in_hse06_ev": 0.36, "bonds_of_the_added_B": "O at 1.36, O at 1.36, O at 1.37 Å", "atoms_with_most_spin": [{"atom": "O12", "spin": 0.63, "from_the_added_atom_angstrom": 3.5, "bonds": "Ta at 2.00, Ta at 2.13 Å"}, {"atom": "O14", "spin": 0.35, "from_the_added_atom_angstrom": 5.4, "bonds": "Ta at 1.93, Ta at 1.96 Å"}], "other_minima": [{"uncorrected_energy_over_this_in_hse06_ev": 0.81, "unpaired_electrons": 1}, {"uncorrected_energy_over_this_in_hse06_ev": 0.82, "unpaired_electrons": 1, "carriers": "on or beside the defect"}], "unpaired_electrons_tried_in_either_method": [1], "starts": {"HSE06": 3, "r²SCAN": 12}, "largest_force_ev_per_angstrom": 0.022, "relaxed_positions_of_atoms_that_moved_over_0.15_angstrom": {"O8": [0.47, 1.1, 8.42], "O12": [9.28, 8.86, 9.57], "O15": [4.33, 8.83, 10.14], "O17": [3.28, 0.0, 9.09], "O26": [0.39, 5.08, 4.99], "O30": [-0.02, 6.4, 7.92], "O33": [1.04, 9.9, 8.47], "O36": [0.29, 6.32, 10.28], "O43": [8.52, 7.7, 7.1], "O45": [1.85, 7.45, 9.05], "O49": [4.81, 10.93, 6.98], "O62": [6.98, 9.11, 10.36], "O67": [5.02, 7.87, 2.1], "O72": [1.88, 9.73, 10.84], "Ta76": [8.6, 10.09, 11.17], "Ta88": [2.83, 9.06, 9.05], "Ta99": [10.48, 4.89, 6.83], "B105": [0.68, 6.73, 9.04]}}, {"charge": "−2", "unpaired_electrons": 0, "lowest_of_the_charges_tried_at_fermi_levels": "above 1.85 eV", "formation_energy_in_r2scan_ev": 7.49, "correction_included_in_hse06_ev": 0.69, "bonds_of_the_added_B": "O at 1.36, O at 1.36, O at 1.38 Å", "unpaired_electrons_tried_in_either_method": [0], "starts": {"HSE06": 2, "r²SCAN": 10}, "largest_force_ev_per_angstrom": 0.018, "relaxed_positions_of_atoms_that_moved_over_0.15_angstrom": {"O12": [9.28, 8.76, 9.57], "O13": [3.89, 10.01, 1.18], "O14": [8.64, 11.11, 9.47], "O15": [4.34, 8.84, 10.12], "O17": [3.25, 0.01, 9.11], "O30": [0.0, 6.38, 7.91], "O33": [1.04, 9.88, 8.46], "O36": [0.29, 6.31, 10.27], "O45": [1.86, 7.44, 9.05], "O62": [7.0, 9.11, 10.35], "O67": [5.02, 7.89, 2.1], "O72": [1.89, 9.7, 10.83], "Ta76": [8.62, 10.1, 11.12], "Ta88": [2.83, 9.05, 9.04], "B105": [0.68, 6.72, 9.03]}}]}